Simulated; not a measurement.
{"formula": "Ca3Al2Si3O12", "space_group": "Ia-3d", "property": "relaxed structure and ground state", "method": {"name": "revPBE", "program": "dft", "in_general": "The crystal is relaxed with density functional theory in a plane-wave PAW code, using revPBE, a GGA functional, with spin. DFT starts from a learned potential's guess (PET-MAD or PET-OMat) where that lies near the starting structure, and from the starting structure too where the guess goes far. A few collinear magnetic orders are tried wherever a moment survives, and the relaxation keeps the starting symmetry unless such an order lowers it. All this is at 0 K, for perfectly ordered crystals, without zero-point energy, spin–orbit coupling, a Hubbard U or long-range dispersion forces."}, "values": {"volume_Å3_per_atom": 10.93, "density_g_per_cm3": 3.42, "formation_energy_eV_per_atom": -2.836, "band_gap_eV": 4.98, "least_direct_gap_eV": 4.98, "magnetic_order": "none"}, "structure": {"cell": {"a": 12.047}, "sites": [["Ca", "24c", 0.125, 0, 0.25], ["Al", "16a", 0, 0, 0], ["Si", "24d", 0.375, 0, 0.25], ["O", "96h", 0.038, 0.0442, 0.6516]], "relaxed_in": "revPBE", "starting_structure": "a measured one from the Crystallography Open Database", "before_relaxation": {"space_group": "Ia-3d", "cell": {"a": 11.847}, "sites": [["Ca", "24c", 0.125, 0, 0.25], ["Al", "16a", 0, 0, 0], ["Si", "24d", 0.375, 0, 0.25], ["O", "96h", 0.0382, 0.0453, 0.6514]]}}, "measured": ["Measured at 293 K: a = 11.847 Å (Geiger and Armbruster, American Mineralogist 82, 740, 1997; COD 9001868). The relaxed volume is 5.2% larger. In the measured cell, the relaxed fractional coordinates put every atom within 0.02 Å of its measured place."], "notes_on_the_results": {"notes": ["Relaxed Ca₃Al₂Si₃O₁₂: space group Ia-3d, 80 atoms in the primitive cell, 10.93 Å³ per atom, 3.42 g/cm³", "Neighbours: Ca has 8 O (4 at 2.35 and 4 at 2.54 Å). Al has 6 O at 1.96 Å [AlO₆ octahedron]. Si has 4 O at 1.67 Å [SiO₄ tetrahedron, angles 102 to 113°]. O has 1 Si at 1.67 Å, 1 Al at 1.96 Å (Si–O–Al 136°) and 2 Ca at 2.35 and 2.54 Å. The shortest Ca–Si distance is 3.01 Å, Ca–Al 3.37 Å, Al–Si 3.37 Å, Ca–Ca 3.69 Å and Si–Si 3.69 Å.", "Formation energy: −2.836 eV per atom, from fcc Ca (space group Fm-3m), fcc Al (space group Fm-3m), Si (space group Fd-3m) and O₂ molecules.", "Magnetism: no moments survive from a start with parallel spins.", "Band gap (revPBE): 4.98 eV, direct, at Γ."]}, "run_times": {"this_calculation": ["The learned potential PET-MAD, first guess at the structure, which DFT may not use (80 atoms): 11 s on 4 vCPUs (Intel Xeon).", "revPBE single point, 2 runs (80 atoms): 12 s (4×4×4 k-mesh) and 22 s (3×3×3 k-mesh, spin-polarised) on 16 vCPUs (AMD EPYC).", "revPBE relaxation (80 atoms, 3×3×3 k-mesh, 6 steps): 11 s on 16 vCPUs (AMD EPYC).", "revPBE single point with band energies, 2 runs (80 atoms, 3×3×3 k-mesh): 10 s (bands at 2 k-points) and 15 s (bands at 8 k-points) on 16 vCPUs.", "Together these used 19 vCPU-minutes."]}}